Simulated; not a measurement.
{"kind": "the pinning of a ferroelectric domain wall by a point defect", "material": "AlN", "phase": "wurtzite (P6₃mc), whose non-polar parent has flat hexagonal layers. That phase is assumed, and needn't be the stable one, nor switch in practice", "condition": "on its own relaxed lattice", "wall": "180° wall on (10-10), the zigzag inversion boundary IDB*", "defect": "Lu in place of Al, neutral", "site": "at (0.333, 0.667, 0) of the non-polar parent's cell", "method": "Plane-wave PAW DFT at 0 K, with no applied field and no zero-point energy, in our DFT code, whose builds are named with the runs below. The main method is r²SCAN+rVV10, on whose forces the structures were relaxed. The periodic cell has 432 sites and two walls, and is 24 Å long. Its vectors are held at the clean cell's, midway through a step. The defect repeats every 12.4 Å along the wall, one to 185 Å², and every energy is for that area. One wall was put at 4 places, 2.7 Å apart. At each, the defect began on its own site, wherever the switching had carried that, and its diffusion wasn't searched. Deep in a domain the defect lies 7.2 Å or more from either wall. Each time DFT relaxed it, the learned potential PET-MAD then relaxed 11 shaken copies, and DFT tried the lowest other forms that it found, and those from the wall's other places, if any. A wall's stated distance leaves out any slide or lean of under a fifth of a step. At its lowest place, the host's moves and any empty site count from a clean cell whose wall lies only about there, which can shift them by 0.1 Å or more. A climbing elastic band joins each place to the next. It began on the clean wall's path, and on another too where PET-MAD found a lower one from other orders of the moving rows. The wall was held flat, so that all the rows of atoms in one plane reverse together, and PET-MAD proposed the band's steps. A wall that moves row by row meets lower barriers. The values in r²SCAN, PBEsol, LDA and HSE06 are single points on the main method's structures, stretched to each one's own lattice, which tend to agree better than separate relaxations would. Our DFT code's energies are on a shifted 2×2×1 k-mesh, at a cutoff of 540 eV (510 in HSE06). Its search for lower electronic states was on for each of those points, which were closed shells, without spin.", "numerical_checks": "For 55 cases in AlN, GaN and ZnO, a cell of 1.5 or 2 times the area, with longer columns, changed 54 bindings by 0.012 eV on average (7% of their mean size, and 0.15 eV at most, though some under 0.04 eV rose by half or more), and one by 0.22 eV, or 46% (GaN's N vacancy with a charge of +3, which took another form in the wider cell). But the barrier through the defect, less the clean wall's, fell in 46 of the 47 that have one, on average by about 100% of its mean size, and in nine enough to change its sign. For three defects in PbTiO₃, at 2.25 times the area, those two changes were 27% and 87%. For six at HfO₂'s Pbca wall, at twice the area, they were 7% and 104%, and for a charged vacancy the second changed sign. At another of HfO₂'s (010) walls three bindings fell by 8 to 38%, most for a charged vacancy that had held the wall partway through a step. So barriers, and such bindings, hold only for the cell that is named. Other walls of fluorites, and the niobates, hadn't been compared so. In 16 cases VASP's bindings on the same structures differed by 4% on average. Three times as many shaken copies changed none of 15 defects in AlN, HfO₂ and PbTiO₃ by over 1 meV, but shakes can miss a lower form altogether. Only fluorites can have had such starts, and the method says if they did. ", "series": ["The 180° wall on (10-10), the zigzag inversion boundary IDB*, in AlN, on its own relaxed lattice, with a defect at (0.333, 0.667, 0) of the non-polar parent's cell, in a supercell of 432 sites, changing the defect", "The 180° wall on (10-10), the zigzag inversion boundary IDB*, in AlN, with Lu in place of Al, neutral, at (0.333, 0.667, 0) of the non-polar parent's cell, changing the cell's width"], "lab_check": "No measured barrier or binding energy was found, nor any directly measured wall energy, so those are unchecked. The main method met five of six marks on walls' structure and gap, which were set beforehand. At GaN's (10-10) wall one domain's Ga layers lie 7.5 pm along c from the other's N layers, against a measured 8 ± 1 (7% less), and the wall expands by 4.7 pm, against 0 ± 4, which is the miss (1.7% of the planes' spacing; Labat et al., doi:10.1021/acsnano.5b03857). That plane is lower than (11-20), as is seen. The gap there is unchanged within 0.4%, where luminescence suggests a fall of 0.55% (arXiv:1607.04036). That met its mark only barely, so small changes of a gap shouldn't be trusted. In GaN with 31% Sc, the steps between facing columns are 2% larger for the metals, and 15% smaller for N, than those imaged in a film that its authors modelled at that share (arXiv:2312.08645).", "frame": "The wall lies in the xy plane, with the domain A above it and B below, and a step moves it upwards, so that B grows. From the non-polar parent, A's cations are shifted against its anions towards +x, and B's towards −x, and at a 90° wall both towards +z as well. A row is a line of atoms along x.", "meanings": "The binding energy is how far the lowest of the wall's places lies below the defect deep in the domain that it prefers. It's about zero or negative for a defect that repels the wall. The highest climb is the largest rise from any place to a later one as the wall passes, where steps beyond those calculated are taken to have the clean barrier.", "binding_energy_eV": {"r²SCAN+rVV10": 0.046, "r²SCAN": 0.039, "PBEsol": 0.058, "LDA": 0.06, "HSE06": 0.064}, "energy_deep_in_B_less_that_deep_in_A_eV": {"r²SCAN+rVV10": 0.0, "r²SCAN": 0.0, "PBEsol": 0.0, "LDA": 0.0, "HSE06": 0.0}, "clean_wall's_barrier_eV": {"r²SCAN+rVV10": 6.034, "r²SCAN": 6.017, "PBEsol": 5.594, "LDA": 5.791, "HSE06": 5.947}, "barrier_of_the_step_through_the_defect_upwards_and_downwards_eV": {"r²SCAN+rVV10": [6.115, 5.988], "r²SCAN": [6.098, 5.98], "PBEsol": [5.646, 5.526], "LDA": [5.84, 5.715], "HSE06": [6.034, 5.896]}, "highest_climb_to_pass_the_defect_upwards_and_downwards_eV": {"r²SCAN+rVV10": [6.115, 6.081], "r²SCAN": [6.098, 6.059], "PBEsol": [5.652, 5.652], "LDA": [5.85, 5.85], "HSE06": [6.034, 6.011]}, "agreement": "The methods agree on the sign of the defect's binding energy to the wall, and span 39% of the largest value. The methods disagree on the sign of the barrier of the step through the defect, as the mean of its two directions, less the clean wall's, and span 159% of the largest value. The methods agree on the sign of the highest climb to pass the defect, in the harder direction, less the clean wall's barrier, and span 33% of the largest value.", "as_the_wall_passes": {"states": ["defect deep in A", "wall 3.6 Å below the defect", "top of band 1", "wall 0.9 Å below the defect", "top of band 2", "wall 1.8 Å above the defect", "top of band 3", "wall 4.5 Å above the defect", "defect deep in B"], "energies_eV": {"r²SCAN+rVV10": [0.0, -0.028, 6.029, -0.047, 6.068, 0.08, 6.012, 0.007, 0.0], "r²SCAN": [0.0, -0.028, 6.008, -0.039, 6.059, 0.079, 5.99, 0.007, 0.0], "PBEsol": [0.0, -0.021, 5.585, -0.058, 5.588, 0.062, 5.575, 0.006, 0.0], "LDA": [0.0, -0.022, 5.786, -0.06, 5.78, 0.065, 5.772, 0.006, 0.0], "HSE06": [0.0, -0.027, 5.923, -0.064, 5.97, 0.074, 5.918, 0.006, 0.0]}}, "in_r²SCAN+rVV10": {"clean_wall_energy_mJ_per_m2": 257, "single_domain": {"lattice_Å": {"a": 3.104, "c": 4.973}, "change_of_polarisation_as_the_wall_passes_by_Berry_phases_µC_per_cm2": 269.7}, "deep_in_A": {"Lu in place of Al": {"distances_to_the_nearest_counter_ions_Å": [2.11, 2.11, 2.11, 2.14, 2.94], "Bader_charge": 1.92}, "furthest_move_of_a_host_atom": "N, by 0.25 Å"}, "deep_in_B": {"Lu in place of Al": {"distances_to_the_nearest_counter_ions_Å": [2.11, 2.11, 2.11, 2.14, 2.94], "Bader_charge": 1.92}, "furthest_move_of_a_host_atom": "N, by 0.25 Å"}, "at_the_lowest_of_the_wall's_places": {"Lu in place of Al": {"distances_to_the_nearest_counter_ions_Å": [2.1, 2.11, 2.11, 2.21, 2.73], "Bader_charge": 1.94}, "furthest_move_of_a_host_atom": "N, by 0.27 Å"}}, "from_the_last_filled_level_to_the_first_empty_one_on_the_k-mesh_deep_in_A_deep_in_B_and_at_the_lowest_place_eV": {"r²SCAN+rVV10": [5.19, 5.19, 5.13], "HSE06": [5.94, 5.94, 5.9], "with_the_walls_and_no_defect": {"r²SCAN+rVV10": 5.18, "HSE06": 5.93}}, "structure_in_r²SCAN+rVV10": {"about": "The atoms within 3.9 Å of the defect at the lowest of the wall's places, in Å from it.", "atoms": ["Lu 0.000 0.000 0.000", "N -0.457 -1.777 1.032", "N -0.457 1.777 1.032", "N 0.167 0.000 -2.105", "N 2.207 0.000 -0.029", "N -2.729 0.000 0.033", "Al 2.065 0.000 -1.913", "Al -2.310 -1.629 0.946", "Al -2.310 1.629 0.946", "Al 0.208 3.169 0.041", "Al 0.208 -3.169 0.041", "Al 0.216 -1.597 2.747", "Al 0.216 1.598 2.747", "Al -0.461 1.580 -2.799", "Al -0.461 -1.581 -2.799", "Al 2.714 1.555 0.878", "Al 2.714 -1.555 0.878", "Al -2.915 0.000 -1.873", "N -0.376 0.000 3.584", "N 0.109 3.099 -1.852", "N 0.109 -3.100 -1.851", "N 2.113 -1.554 2.685", "N 2.113 1.554 2.685", "N 2.127 3.112 0.019", "N 2.127 -3.112 0.019"]}, "run_times": ["r²SCAN+rVV10 relaxation of the unit cell in our DFT code, with starts or steps proposed by the learned potential PET-MAD, and its Berry phases (4 atoms): 26 s on 8 vCPUs (AMD EPYC).", "r²SCAN+rVV10 relaxations and elastic bands of a clean wall in our DFT code, with starts or steps proposed by the learned potential PET-MAD (36 atoms): 259 s on 8 vCPUs (AMD EPYC).", "r²SCAN+rVV10 single points in our DFT code, with a search for lower electronic states (36 atoms): 39 s on 8 vCPUs (AMD EPYC).", "r²SCAN+rVV10 relaxations and elastic bands of the clean wall in the defect's cell, in our DFT code, with starts or steps proposed by the learned potential PET-MAD (432 atoms): 4,038 s on 32 vCPUs (AMD EPYC).", "r²SCAN+rVV10 relaxations of the defect with the wall at one place, in our DFT code, with starts or steps proposed by the learned potential PET-MAD, 6 runs (432 atoms): 349 to 1,765 s each on 16 vCPUs (AMD EPYC, Intel Xeon).", "r²SCAN+rVV10 relaxations in our DFT code, where the defect's forms at the wall's places differed, from each other's: 19 s on 16 vCPUs (Intel Xeon).", "r²SCAN+rVV10 elastic bands of one step of the wall, in our DFT code, with starts or steps proposed by the learned potential PET-MAD, 3 runs (432 atoms): 6,865 to 11,535 s each on 16 vCPUs (Intel Xeon, Intel Xeon 6975P-C).", "r²SCAN+rVV10 single points in our DFT code, with a search for lower electronic states, 2 runs (432 atoms): 626 to 2,116 s each on 16 vCPUs (AMD EPYC, AMD EPYC 9755).", "r²SCAN relaxation of the unit cell in our DFT code, with starts or steps proposed by the learned potential PET-MAD, and its Berry phases (4 atoms): 22 s on 8 vCPUs (AMD EPYC).", "r²SCAN single points in our DFT code, with a search for lower electronic states, 2 runs (432 atoms): 438 to 1,682 s each on 16 vCPUs (AMD EPYC, Intel Xeon 6975P-C).", "PBEsol relaxation of the unit cell in our DFT code, with starts or steps proposed by the learned potential PET-MAD, and its Berry phases (4 atoms): 20 s on 8 vCPUs (AMD EPYC).", "PBEsol single points in our DFT code, with a search for lower electronic states, 2 runs (432 atoms): 320 to 1,333 s each on 16 vCPUs (AMD EPYC, AMD EPYC 9755).", "LDA relaxation of the unit cell in our DFT code, with starts or steps proposed by the learned potential PET-MAD, and its Berry phases (4 atoms): 17 s on 8 vCPUs (AMD EPYC).", "LDA single points in our DFT code, with a search for lower electronic states, 2 runs (432 atoms): 318 to 1,465 s each on 16 vCPUs (AMD EPYC, Intel Xeon 6975P-C).", "HSE06 relaxation of the unit cell in our DFT code, with starts or steps proposed by the learned potential PET-MAD (4 atoms): 19 s on 8 vCPUs (AMD EPYC).", "HSE06 single points in our DFT code, with a search for lower electronic states (432 atoms): 184 s on one H200.", "HSE06 single points in our DFT code, with a search for lower electronic states (432 atoms): 379 s on one H100."]}